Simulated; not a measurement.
{"formula": "Cs2HfCl8", "space_group": "C2/m", "property": "relaxed structure and formation energy", "method": {"name": "r²SCAN+rVV10", "program": "dft"}, "notes": ["The values with spin–orbit coupling rest on a further run, with no atom moved. All the others leave it out.", "The hull is built from a list of measured and predicted phases of these elements, in the same method. Most of those were relaxed by a learned potential and then loosely by DFT, which in a few left the potential's cell as it was.", "In our tests the cohesive energies of 22 transition metals missed by 0.4 eV per atom on average, and a compound carries its elements' errors in proportion.", "A label such as Cl1 counts that element's sites, in the structure's order.", "The formation energy is relative to bcc Cs, hcp Hf and Cl₂ molecules.", "Our list of phases has no other structure of this formula, so none was compared.", "The gap of a halide in r²SCAN+rVV10 is typically 25 to 35% too narrow, by our tests."], "caution": "Some of these results are doubtful; see the notes after them.", "values": {"formation_energy_eV_per_atom": -1.961, "energy_above_hull_meV_per_atom": 52, "cohesive_energy_eV_per_atom": 3.66, "band_gap_eV": 3.07, "gap_is_direct": false, "least_direct_gap_eV": 3.1, "density_g_per_cm3": 3.37, "volume_Å3_per_atom": 32.56, "magnetic_order": "none", "formation_energy_with_spin_orbit_eV_per_atom": -1.96, "band_gap_with_spin_orbit_eV": 3.07, "least_direct_gap_with_spin_orbit_eV": 3.1, "dimensions_of_bonding": 3, "is_polar": false, "nearest_neighbours_Å": {"Cl–Cl": 2.03, "Hf–Cl": 2.43, "Cs–Cl": 3.44}, "neighbours": {"Cs": "12 Cl at 3.44 to 4.22 Å", "Hf": "6 Cl (4 at 2.43 and 2 at 2.49 Å) [HfCl₆ octahedron]", "Cl1": "1 Hf at 2.49 Å and 3 Cs (1 at 3.56 and 2 at 3.69 Å)", "Cl2": "1 Cl at 2.03 Å and 3 Cs (1 at 3.74 and 2 at 4.17 Å)", "Cl3": "1 Hf at 2.43 Å and 3 Cs (1 at 3.44, 1 at 3.56 and 1 at 4.22 Å)"}, "lowest_mixture_of_other_formulas": [{"formula": "Cs2HfCl6", "space_group": "Fm-3m", "share_of_atoms": 0.818, "formation_energy_eV_per_atom": -2.414, "structure_is_from": "the Materials Project"}, {"formula": "Cl2", "space_group": "Cmce", "share_of_atoms": 0.182, "formation_energy_eV_per_atom": -0.207, "structure_is_from": "the Materials Project"}], "energy_above_that_mixture_meV_per_atom": 52}, "structure": {"cell": {"a": 16.596, "b": 7.09, "c": 8.621, "beta": 135.08}, "sites": [["Cs", "4i", 0.2645, 0, 0.7895], ["Hf", "2a", 0, 0, 0], ["Cl", "4i", 0.1655, 0, 0.0446], ["Cl", "4i", 0.4135, 0, 0.3768], ["Cl", "8j", 0.0868, 0.243, 0.2792]], "relaxed_in": "r²SCAN+rVV10", "before_relaxation": {"source": "a guess, made by putting other elements into a known structure and scaling its cell", "space_group": "C2/m", "cell": {"a": 13.111, "b": 9.549, "c": 7.984, "beta": 119.69}, "sites": [["Cs", "4i", 0.2748, 0, 0.6668], ["Hf", "2a", 0, 0, 0], ["Cl", "4i", 0.2058, 0, 0.0197], ["Cl", "4i", 0.4232, 0, 0.3779], ["Cl", "8j", 0.0768, 0.1906, 0.2712]]}}, "notes_on_the_results": {"notes": ["DFT reaches this structure both by itself and after a learned potential has taken the relaxation's first steps. No distortion of lower symmetry was looked for, except any that an order of spins or orbitals brings, so the crystal may be unstable against one.", "The crystal's relaxation moved far from the starting structure.", "No moments survive from a start with parallel spins.", "The band gap is indirect, from the zone-boundary point k = (1, 0, 0) to the zone-boundary point k = (1, 0, −0.5). The least direct gap lies at the zone-boundary point k = (0, 0, 0.5). Here k is in the reciprocal axes of the conventional cell."], "on_the_method": {"known_error": "On compounds with a large volume per atom in our tests, it missed measured formation enthalpies by 0.06 eV per atom and volumes by 1.7% on average. Its competing phases and elements may have used any of our builds. Put on one zero, their energies agreed within 0.13 meV per atom in nine of ten, but about one magnetic run in fifty ended in another state."}}, "run_times": {"relaxation_and_ground_state": ["The learned potential PET-MAD, first guess at the structure, which DFT may not use (11 atoms): 19 s on 4 vCPUs (Intel Xeon).", "r²SCAN+rVV10 single point, 3 runs (11 atoms): from 17 s (3×3×3 k-mesh) to 29 s (24 k-points, spin-polarised) on 4 vCPUs (Intel Xeon), summing to 69 s.", "r²SCAN+rVV10 single point (11 atoms, 120 k-points): 9 s on 16 vCPUs (Intel Xeon).", "r²SCAN+rVV10 relaxation, 3 runs (11 atoms): from 7 s (3×3×3 k-mesh, 2 steps) to 15 s (18 k-points, 17 steps) on 16 vCPUs (Intel Xeon), summing to 35 s.", "r²SCAN+rVV10 single point with band energies, 2 runs (11 atoms, 30 k-points): 8 s (bands at 61 k-points) and 12 s (bands at 50 k-points) on 16 vCPUs (Intel Xeon).", "r²SCAN+rVV10+SOC single point with band energies (11 atoms, 3×3×3 k-mesh, bands at 10 k-points): 16 s on 16 vCPUs (Intel Xeon).", "Together these used 27 vCPU-minutes."]}}